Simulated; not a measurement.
{"formula": "Ba2PdAg3In4", "space_group": "P-4m2", "property": "Bader charges", "method": {"name": "r²SCAN, with Bader's analysis of the density", "program": "our DFT code", "known_error": "In our tests on over 100 crystals, our DFT code's and VASP's mean charges of an element differed by 0.01 e in the median, and by about 0.3 e at most, in perchlorates, where our DFT code's match a calculation with all the electrons."}, "notes": ["Sites are numbered by element in the order of the structure's list, and are given only where an element's atoms differ by 0.05 e or more.", "A Bader charge is not an oxidation state: in a salt it's usually smaller, and in an alloy it also counts how the atoms share the space.", "Our own script averages the atoms' charges, and gives any maximum of the density on a bond between two like atoms of a non-metal or metalloid to those atoms.", "Electrons between the atoms, as in an electride, count as an atom's unless the density has a maximum there."], "values": {"mean_charges_e": {"Ba": 1.3, "Pd": -0.82, "Ag": -0.66, "In": 0.05}, "charges_of_unlike_sites_e": {"Ag1": -0.55, "Ag2": -0.71, "In1": -0.01, "In2": -0.02, "In3": 0.11}, "mean_basin_volumes_Å3": {"Ba": 28.3, "Pd": 25.4, "Ag": 26.4, "In": 26.0}}, "structure": {"cell": {"a": 4.85, "c": 11.283}, "sites": [["Ba", "2g", 0, 0.5, 0.2407], ["Pd", "1a", 0, 0, 0], ["Ag", "1b", 0.5, 0.5, 0], ["Ag", "2g", 0, 0.5, 0.6374], ["In", "1c", 0.5, 0.5, 0.5], ["In", "1d", 0, 0, 0.5], ["In", "2g", 0, 0.5, 0.8888]], "relaxed_in": "r²SCAN", "starting_structure": "a calculated one from the Alexandria database"}, "ground_state": {"method": "r²SCAN", "program": "our DFT code", "energy_above_hull_meV_per_atom": 42, "magnetic_order": "none"}, "run_times": {"this_property": ["Our DFT code, r²SCAN single point with Bader charges (10 atoms, 300 k-points): 41 s on 4 vCPUs (AMD EPYC)."]}}